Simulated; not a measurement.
{"film": "amorphous In–Ga oxide (In:Ga = 1:1)", "defect": "one H in an oxygen vacancy", "method": "Plane-wave PAW DFT in VASP 6.6.1, with the potentials In_d, Ga_d_GW, Zn, O and H, at 450 eV, in a periodic amorphous cell of about 72 metal atoms, made self-consistent at the one k-point (¼, ¼, ¼). Each run begins with a rough one in PBEsol, which in a charged cell gives a BRMIX warning, as it starts from neutral atoms. Every run is a single point at a structure that r²SCAN relaxed in our DFT code, in a cell that a learned potential had quenched. A defect's structure is a minimum from a search about one site. It needn't be the lowest there, nor its charge the stable one. The cell has one defect for about 100 O, and a uniform background cancels any charge. Its O are matched to the perfect film's by the least movement, which also names any vacant site, and a distance from the defect is from the nearest of that site and its H. r²SCAN and LAK are meta-GGAs, and HSE06 is a screened hybrid. A shift is a core electron's binding energy, as XPS sees it, less its element's mean in the perfect cell. An initial-state shift has no hole, and is that of the depth of r²SCAN's 1s level, for the metals too. A shift with the hole comes from the cost in total energy of taking an electron from one atom's O 1s, In 3d, Ga 2p or Zn 2p shell and out of the cell, while the valence electrons relax, without spin, and the atoms and the other core electrons are held. That cost less the 1s level's depth is set against its mean over eight O, or two atoms of that metal, drawn at random from the perfect cell, and the difference is added to the initial-state shift. A defect's cell is aligned with the perfect one on the levels of the half of the atoms that lie furthest from the defect. The atoms described are any hydroxyl's O, the nearest metal to any H on metal and, where electrons are trapped, the nearby metal or pair of metals whose spheres gain most s electrons in r²SCAN. Beside an H, those must also match the metals that hold the electrons in our DFT code. If that leaves no O or no metal, the most changed one is added, which is that within 4 Å whose 1s level the defect moves most, up or down. In, Ga and Zn count as bonded to O within 2.65, 2.35 and 2.5 Å, and to H within 2.45, 2.2 and 2.25, and H to O within 1.3.", "film's_making": "The film is modelled by 8 cubic, periodic and stoichiometric cells of 180 atoms, with no surface and no hydrogen of their own. A learned potential cooled each from a melt, at 10 K/ps from 1,900 to 700 K, at no pressure. r²SCAN relaxed the cells to zero pressure, though a cube keeps a shear stress of about 1 GPa, and aged them: it put a vacancy (neutral, and +2) or a proton at each O, or a hydride beside each metal atom, relaxed, undid that and relaxed again, and kept any form that was over 0.04 eV lower with no O–O or metal–metal bond. A wider search can still find lower ones. A sputtered or ALD film isn't made so, and its structure may differ.", "known_errors": "An initial-state shift can have the wrong sign beside a defect: in our first 450 or so defects, r²SCAN's hole added 0.4 to 1.0 eV at a hydroxyl, and took 0.3 to 1.0 eV from a metal with trapped electrons, 0.2 ± 0.1 from a hydride's metal and 0.1 ± 0.2 from an O beside a vacancy. Beside a charged defect that was alone, with no free carriers, the shifts would be roughly 0.2 eV higher for each positive charge and lower for each negative one, which can be 100% of them, and that isn't added. The few drawn atoms leave the zero of the shifts with a hole unsure by about 0.04 eV, or 8% of a shift of 0.5 eV. In five defects' cells, a cutoff of 600 eV or four k-points moved r²SCAN's shifts by at most 0.01 eV, or 2% of their mean size. Between gases, such shifts were within about 5% of those of PySCF with all electrons, though each metal had only two or three gases. No larger cell was tried, and no second code has repeated a film.", "lab_check": "Against hydroxyls' measured O 1s shifts in eight crystalline hydroxides and oxyhydroxides, r²SCAN's were 14% (0.16 eV) off on average, mostly too small, which passes our bar of 25%. LAK's and HSE06's were 12% off. In amorphous InGaZnO₄, ZnGa₂O₄ and ZnAl₂O₄, seven separations of O 1s from a metal's line, less the same in that metal's own oxide, were 92% (0.23 eV) off in r²SCAN, which misses that bar, though the sources themselves scatter by 0.1 to 0.3 eV. The shifts of metal–metal bonds in GaSe and InSe had the right sign and were 33% too small, but are too few for a test. No shift at a vacancy or a hydride was checked.", "series": "XPS shifts: single H atoms in oxygen vacancies in amorphous In–Ga oxide (In:Ga = 1:1)", "cell": {"name": "cell 4, site 131, from a later search", "atoms_with_no_defect": "In36 Ga36 O108", "side_Å": 13.31, "film's_density_g/cm³": 6.02}, "charge": "−1", "hydrogen_is": "H on metal", "metals_about_the_vacant_site_in_the_perfect_film": "In2Ga", "atoms_within_4_Å_of_the_defect_or_described_below,_by_their_numbers_in_this_cell,_xyz_in_Å": "the vacant site: -1.51 1.16 -1.73; H 179: 0.00 0.00 0.00; Ga 51: -1.55 2.12 -2.97; In 29: -0.62 1.69 0.02; In 7: -3.02 0.11 -1.15; O 90: -0.03 -1.19 2.35; Ga 54: 0.80 0.45 2.50; O 103: 1.06 2.27 -1.14; O 109: -0.01 1.76 -4.05; O 100: -2.51 0.91 0.93; O 136: 2.27 -0.37 1.72; O 131: 1.31 -0.56 -2.49; O 80: 0.42 2.10 1.91; O 115: -2.25 -1.82 0.25; Ga 61: 1.42 -2.17 1.50; O 150: -4.49 1.19 -2.28; Ga 48: 2.09 0.99 -1.95; O 127: -1.76 4.02 -2.77; O 148: -2.66 1.86 -4.48; In 35: -2.11 -0.88 2.09; O 121: -1.66 3.52 0.42; In 10: -0.91 -3.04 -0.73; O 140: -2.92 -1.75 -2.26; O 142: 2.36 -2.55 -0.09; O 114: -1.47 -0.73 -4.69; O 105: 3.52 0.50 -0.93; O 117: 0.11 -3.54 1.08; In 14: 0.56 -0.29 -4.44; In 0: 2.17 -2.40 -2.17; Ga 46: -3.41 4.61 -2.27", "about_this_form": ["Its H is bonded as at charge +1, and metals nearby trap the two further electrons. Except in Ga-rich films with no In, such forms nearly always lie over their site's form at +1 in HSE06, even with the Fermi level at the conduction edge."], "atoms": [{"line": "O 1s of atom 80", "is": "the most changed O within 4 Å", "neighbours_(and_how_many_O_each_metal_has)": "Ga at 1.80 Å (4 O), In at 2.07 Å (6 O), In at 2.20 Å (4 O)", "from_the_defect_Å": 2.87, "in_the_perfect_film": "Ga at 1.80 Å (4 O), In at 2.08 Å (6 O), In at 2.13 Å (5 O)", "moved_from_there_Å": 0.09, "initial-state_shift_in_r²SCAN_eV": 0.11, "of_which_the_change_from_the_perfect_film_eV": -0.28, "shift_with_the_hole_eV": {"r²SCAN": 0.15, "LAK": 0.17, "HSE06": 0.14}}, {"line": "In 3d of atom 29", "is": "a metal with a share of the trapped electrons", "neighbours": "O at 2.12, 2.14, 2.20 and 2.25 Å; H at 1.80 Å; nearest metal In at 3.10 Å", "from_the_defect_Å": 1.8, "in_the_perfect_film": "O at 2.09, 2.09, 2.09, 2.13 and 2.17 Å; nearest metal Ga at 3.21 Å", "moved_from_there_Å": 0.19, "s_electrons_gained_in_r²SCAN": 0.06, "initial-state_shift_in_r²SCAN_eV": -0.18, "of_which_the_change_from_the_perfect_film_eV": -0.18, "shift_with_the_hole_eV": {"r²SCAN": -0.54, "LAK": -0.59, "HSE06": -0.61}}, {"line": "Ga 2p of atom 51", "is": "a metal with a share of the trapped electrons", "neighbours": "O at 1.90, 1.92 and 1.92 Å; nearest metal Ga at 3.08 Å", "from_the_defect_Å": 1.56, "in_the_perfect_film": "O at 1.83, 1.85, 1.85 and 1.85 Å; nearest metal Ga at 3.03 Å", "moved_from_there_Å": 0.29, "s_electrons_gained_in_r²SCAN": 0.1, "initial-state_shift_in_r²SCAN_eV": -0.01, "of_which_the_change_from_the_perfect_film_eV": 0.12, "shift_with_the_hole_eV": {"r²SCAN": -0.7, "LAK": -0.72, "HSE06": -0.74}}], "other_atoms_within_4_Å": {"columns": "the atom (and its neighbours), its distance from the defect in Å, its initial-state shift in r²SCAN, and the change in that from the perfect film, in eV", "rows": ["In 7 (5 O, was 6 O) 1.93 0.01 0.52", "O 90 (InGa2) 2.64 -0.29 -0.18", "Ga 54 (4 O) 2.67 -0.04 -0.15", "O 103 (InGa2) 2.75 0.00 -0.24", "O 109 (In2Ga) 2.83 -0.28 -0.11", "O 100 (In4) 2.83 -0.04 -0.18", "O 136 (In2Ga2) 2.87 -0.30 -0.10", "O 131 (In2Ga) 2.87 -0.01 -0.12", "O 115 (In4) 2.91 -0.46 -0.07", "Ga 61 (5 O) 3.00 -0.37 -0.07", "O 150 (In3) 3.03 -0.45 0.02", "Ga 48 (4 O) 3.03 -0.30 -0.06", "O 127 (Ga3) 3.05 -0.09 -0.24", "O 148 (InGa2) 3.07 -0.22 -0.27", "In 35 (5 O) 3.10 -0.05 -0.14", "O 121 (In3) 3.19 -0.02 -0.05", "In 10 (4 O) 3.26 -0.06 -0.04", "O 140 (In2Ga) 3.28 -0.45 0.18", "O 142 (In2Ga) 3.48 -0.20 -0.09", "O 114 (InGa2) 3.51 -0.12 -0.14", "O 105 (InGa2) 3.67 -0.04 -0.06", "O 117 (InGa2) 3.70 -0.16 -0.07", "In 14 (6 O) 3.70 -0.21 -0.12", "In 0 (5 O) 3.90 0.11 -0.05", "Ga 46 (4 O) 3.97 -0.01 -0.07"]}, "initial-state_shifts_in_r²SCAN_of_the_cell's_107_O": {"mean_change_from_the_perfect_film_of_the_17_within_4_Å_eV": -0.12, "greatest_eV": {"here": 0.95, "at_the_same_sites_in_the_perfect_film": 0.99}, "number_over_+0.8_eV": {"here": 1, "at_the_same_sites_in_the_perfect_film": 1}}, "rough_addition_to_the_shifts_beside_the_defect_if_it_were_alone,_with_no_background_or_free_carriers,_as_a_point_charge_in_the_film's_calculated_static_permittivity_eV": -0.2, "mean_seconds_for_one_hole_on_16_vCPUs,_with_the_last_two_starting_from_r²SCAN's_orbitals": {"the start in PBEsol": 285, "r²SCAN": 442, "LAK": 510, "HSE06": 2989}, "run_times": ["r²SCAN ground state, with core levels and field gradients, in VASP, 2 runs (180 atoms): 800 to 903 s each on 16 vCPUs (AMD EPYC).", "single points with a core hole in r²SCAN, then LAK, then HSE06, in VASP, 3 runs (180 atoms): 3,894 to 4,611 s each on 16 vCPUs (AMD EPYC).", "LAK ground state, with core levels and field gradients, in VASP (180 atoms): 924 s on 16 vCPUs (AMD EPYC).", "HSE06 ground state, with core levels and field gradients, in VASP (180 atoms): 3,817 s on 16 vCPUs (Intel Xeon)."]}